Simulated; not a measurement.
{"formula": "ZnAlAsS", "space_group": "R3m", "property": "surface energy and band edges", "of": {"face": "(1 1 -2 0)", "termination": "ZnAlAsS, with ZnAlAsS at 1.97 Å beneath it as cut"}, "method": {"name": "r²SCAN on a slab, with HSE06 for the band edges that are marked so", "program": "dft", "known_error": "In our tests on ten faces, ionisation energies were on average 0.4 eV off in HSE06 and 0.8 in r²SCAN, and up to 1.1 and 1.7 too low (MgO), and seven faces' affinities 0.3 and 0.4 eV off on average, and up to 0.9 and 1.2; the surface energy is untested."}, "notes": ["The cut breaks 4.6 Al–As (2.41 Å) and 4.6 Zn–S (2.41 Å) bonds per nm², for the two new faces together.", "The slab is bare and stoichiometric. A learned potential (PET-OMat) chose its cut and starting positions, from which r²SCAN relaxed it, with its middle held. A reconstruction may have been missed.", "The remaining notes are on the crystal's structure and ground state.", "The gap in r²SCAN is typically 20 to 30% too narrow, by our tests."], "structure": {"cell": {"a": 3.932, "c": 19.068}, "sites": [["Zn", "3a", 0, 0, 0], ["Al", "3a", 0, 0, 0.4972], ["As", "3a", 0, 0, 0.8733], ["S", "3a", 0, 0, 0.3762]], "relaxed_in": "r²SCAN", "starting_structure": "a calculated one from the Alexandria database", "slab": {"atoms": 40, "thickness_A": 19.7, "surface_cell": {"a": 6.75, "b": 6.81, "gamma": 109.7}}}, "values": {"surface_energy_J_per_m2": 0.65, "ionisation_energy_eV": 5.62, "electron_affinity_eV": 3.8, "ionisation_energy_hse06_eV": 5.85, "electron_affinity_hse06_eV": 3.58, "gap_at_face_eV": 1.82, "tensile_surface_stress_averaged_over_directions_N_per_m": 0.4, "outer_atoms_move_out_from_slab_middle_A": {"Zn": -0.53, "Al": -0.43, "As": 0.34, "S": -0.08}}, "ground_state": {"method": "r²SCAN", "program": "dft", "energy_above_hull_meV_per_atom": 3, "magnetic_order": "none"}, "run_times": {"this_property": ["The learned potential PET-OMat, first guess at the structure, which DFT may not use (4 atoms): 11 s on 4 vCPUs (Intel Xeon).", "The learned potential PET-OMat, screening and relaxations of candidate slabs, 4 runs (at most 128 atoms): from 23 s (1 face) to 2.1 min (12 faces) on 16 vCPUs, summing to 4.1 min.", "r²SCAN relaxation in a fixed cell (28 atoms, 9 k-points, cell with vacuum, 4 steps): 26 s on 16 vCPUs (Intel Xeon).", "r²SCAN single point, 3 runs: from 6 s (4 atoms, 156 k-points) to 26 s (28 atoms, 9 k-points, cell with vacuum) on 4 vCPUs, summing to 40 s.", "r²SCAN relaxation in a fixed cell, 3 runs (cell with vacuum): from 12 s (20 atoms, 15 k-points, 5 steps) to 68 s (28 atoms, 36 k-points, 6 steps) on 16 vCPUs (Intel Xeon), summing to 1.8 min.", "r²SCAN single point, 9 runs (cell with vacuum): from 21 s (40 atoms, 9 k-points) to 3.2 min (32 atoms, 98 k-points) on 16 vCPUs (Intel Xeon), summing to 12 min.", "r²SCAN single point, 8 runs: from 12 s (4 atoms, 144 k-points) to 3.9 min (4 atoms, 3,920 k-points) on 4 vCPUs (Intel Xeon), summing to 10 min.", "r²SCAN single point with band energies, 2 runs (cell with vacuum): 67 s (40 atoms, 9 k-points, bands at 20 k-points) and 77 s (28 atoms, 64 k-points, bands at 32 k-points) on 16 vCPUs (Intel Xeon).", "r²SCAN single point with band energies (4 atoms, 108 k-points, bands at 1 k-point): 7 s on 4 vCPUs (Intel Xeon).", "HSE06 single point, 3 runs: from 10 s (4 atoms, 108 k-points) to 75 s (20 atoms, 15 k-points, cell with vacuum) on 16 vCPUs (Intel Xeon), summing to 2.3 min.", "Together these used 6.9 vCPU-hours.", "These runs were for 5 cuts of its faces together."]}}